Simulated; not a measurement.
{"formula": "Rb2O2", "space_group": "Immm", "property": "Seebeck coefficient against doping and temperature", "of": {"carriers": "holes"}, "method": {"name": "Boltzmann equation at a constant relaxation time, on r²SCAN's bands with spin–orbit coupling", "program": "The DFT code and BoltzTraP2 26.3.1", "known_error": "In our only tests with gaps over 1 eV in r²SCAN, on three oxides and TiCoSb, whose gaps reach 2.2 eV, it fell short of all 14 measured coefficients, typically by a third."}, "notes": ["BoltzTraP2 interpolated the bands from 141 k-points that symmetry leaves distinct, and misses further points near the edges by about 1 meV.", "Each mass is that of one parabolic band with as many holes and the same conductivity or Seebeck coefficient.", "The values without an axis are for grains of all orientations side by side.", "While one sign of carrier conducts, the coefficient depends on how the relaxation time changes with energy, and not on its length. The second set of values has scattering in proportion to the density of states, which in doped crystals missed measurements by more, nearly always falling short, and sometimes had the wrong sign.", "Doping only moves the Fermi level in the static crystal's bands, which is crude at 10²¹ per cm³. Phonon drag and polarons are left out, and whether the crystal can be so doped or so heated isn't calculated.", "The remaining notes are on the crystal's structure and ground state.", "The gap in r²SCAN is typically 20 to 30% too narrow, by our tests."], "caution": "Some of these results are doubtful; see the notes after them.", "values": {"net_doping_per_cm3": [1e+18, 1e+19, 1e+20, 1e+21], "seebeck_coefficient_microvolt_per_K": {"300 K": [629, 431, 239, 85], "600 K": [727, 529, 333, 155], "900 K": [789, 591, 394, 206]}, "seebeck_coefficient_with_scattering_by_density_of_states_microvolt_per_K": {"300 K": [572, 374, 186, 41], "600 K": [660, 462, 266, 86], "900 K": [716, 518, 320, 130]}, "seebeck_coefficient_by_axis_microvolt_per_K": {"a": {"300 K": [630, 432, 240, 88], "600 K": [737, 539, 344, 171], "900 K": [811, 612, 416, 231]}, "b": {"300 K": [631, 434, 241, 88], "600 K": [730, 532, 336, 158], "900 K": [791, 593, 395, 207]}, "c": {"300 K": [624, 426, 234, 78], "600 K": [712, 514, 317, 134], "900 K": [764, 565, 368, 177]}}, "conductivity_over_relaxation_time_1e18_per_ohm_m_s": {"300 K": [0.0094, 0.094, 0.93, 8.1], "600 K": [0.0078, 0.078, 0.77, 6.7], "900 K": [0.0058, 0.058, 0.57, 5.1]}, "conductivity_over_relaxation_time_by_axis_1e18_per_ohm_m_s": {"a": {"300 K": [0.0069, 0.069, 0.68, 6.1], "600 K": [0.006, 0.059, 0.59, 5.3], "900 K": [0.0048, 0.048, 0.47, 4.4]}, "b": {"300 K": [0.013, 0.13, 1.2, 11], "600 K": [0.011, 0.11, 1.1, 9.4], "900 K": [0.0081, 0.081, 0.8, 7.2]}, "c": {"300 K": [0.0087, 0.086, 0.85, 7.0], "600 K": [0.0067, 0.067, 0.66, 5.4], "900 K": [0.0045, 0.045, 0.45, 3.8]}}, "fermi_level_below_the_valence_band_top_eV": {"300 K": [-0.12, -0.06, 0.0, 0.11], "600 K": [-0.31, -0.19, -0.07, 0.08], "900 K": [-0.53, -0.35, -0.17, 0.02]}, "conductivity_mass_in_electron_masses": {"300 K": [3.0, 3.0, 3.0, 3.5], "600 K": [3.6, 3.6, 3.7, 4.2], "900 K": [4.9, 4.9, 4.9, 5.5]}, "seebeck_mass_in_electron_masses": {"300 K": [2.9, 2.9, 2.9, 3.0], "600 K": [3.0, 3.0, 3.1, 3.2], "900 K": [3.3, 3.3, 3.3, 3.4]}, "highest_power_factor_over_relaxation_time_1e10_W_per_m_K2_s": {"300 K": 6.6, "600 K": 16, "900 K": 22}, "doping_at_that_power_factor_per_cm3": {"300 K": 4e+20, "600 K": 1e+21, "900 K": 1e+21}, "seebeck_coefficient_at_that_power_factor_microvolt_per_K": {"300 K": 140, "600 K": 155, "900 K": 206}, "gap_of_these_bands_eV": 2.26}, "structure": {"cell": {"a": 4.178, "b": 5.993, "c": 7.061}, "sites": [["Rb", "4i", 0, 0, 0.2561], ["O", "4g", 0, 0.3744, 0]], "relaxed_in": "r²SCAN", "starting_structure": "a calculated one from the Materials Project"}, "ground_state": {"method": "r²SCAN", "program": "dft", "energy_above_hull_meV_per_atom": 0, "magnetic_order": "none"}, "notes_on_the_results": {"notes": ["The bands have a gap of 2.26 eV, against a gap of 2.26 eV without spin–orbit coupling.", "Within 0.3 eV of their top, the valence bands have maxima at Γ (one valley) and at the zone-boundary point k = (0, 0, 1) (one valley, 0.24 eV lower). Here k is in the reciprocal axes of the conventional cell. Valleys with a barrier of under 15 meV between them count as one.", "The highest power factor is sought among the dopings of 10¹⁷ to 10²¹ per cm³ that give the coefficient the carriers' own sign, and leave the Fermi level within 0.5 eV of the gap. At 600 and 900 K it is still rising at one of those limits."]}, "run_times": {"this_property": ["r²SCAN+SOC single point with band energies, 2 runs (4 atoms, 96 k-points): 17 s (bands at 89 k-points) and 21 s (bands at 84 k-points) on 4 vCPUs (Intel Xeon).", "BoltzTraP2, band interpolation and Boltzmann transport (4 atoms, 3 bands, 141 irreducible k-points): 4 s on 4 vCPUs (Intel Xeon).", "BoltzTraP2, band interpolation and search for valleys (4 atoms, 3 bands, 141 irreducible k-points): 4 s on 4 vCPUs (Intel Xeon).", "Together these used 3.1 vCPU-minutes."]}}